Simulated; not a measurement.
{"formula": "K2Mg2Si2O7", "space_group": "P-31m", "property": "band gap under pressure", "method": {"name": "r²SCAN, from cells of slightly less and more volume with the shape and atoms relaxed, at 0 K", "program": "dft", "known_error": "In our tests of r²SCAN on nine mostly stiff crystals without moments, the gap's dE/d ln V was on average 1.0 eV from the measured one and its dE/dP 7 meV per GPa, though a soft crystal's error per GPa can be many times that."}, "notes": ["The remaining notes are on the crystal's structure and ground state.", "The gap in r²SCAN is typically 20 to 30% too narrow, by our tests."], "values": {"gap_slope_with_pressure_meV_per_GPa": 69.7, "gap_slope_with_log_volume_eV": -8.49, "least_direct_gap_slope_with_log_volume_eV": -8.24, "hydrostatic_bulk_modulus_GPa": 122}, "structure": {"cell": {"a": 5.08, "c": 6.591}, "sites": [["K", "2c", "1/3", "2/3", 0], ["Mg", "2d", "1/3", "2/3", 0.5], ["Si", "2e", 0, 0, 0.2574], ["O", "1a", 0, 0, 0], ["O", "6k", 0.3106, 0, 0.319]], "relaxed_in": "r²SCAN", "starting_structure": "a calculated one from the Materials Project"}, "ground_state": {"method": "r²SCAN", "program": "dft", "energy_above_hull_meV_per_atom": 12, "band_gap_eV": 6.06, "magnetic_order": "none"}, "notes_on_the_results": {"notes": ["With 2% less and more volume (steps of 0.02 in ln V), and the shape and atoms relaxed, the pressure changes by +2.54 and −2.33 GPa, which is a bulk modulus of 122 GPa. Each 1% of volume changes a by 0.36% and c by 0.28%.", "The r²SCAN gap changes by +170 meV when squeezed and by −170 meV when stretched, so dE/d ln V is −8.49 eV and dE/dP is 69.7 meV per GPa.", "The least direct gap changes by +165 meV when squeezed and by −165 meV when stretched, so its dE/d ln V is −8.24 eV and its dE/dP is 67.7 meV per GPa."]}, "run_times": {"this_property": ["r²SCAN relaxation in a fixed cell, 5 runs (13 atoms, 294 k-points): from 5 s (1 step) to 8 s (4 steps) on 16 vCPUs (AMD EPYC), summing to 32 s.", "r²SCAN single point with band energies, 3 runs (13 atoms, 81 k-points, bands at 40 k-points): 8 to 9 s each on 4 vCPUs (AMD EPYC), summing to 26 s.", "Together these used 10 vCPU-minutes."]}}